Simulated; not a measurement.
{"material": "amorphous SiO₂/largely crystalline HfO₂ with an oxide layer of 50% Ca and 50% Zr", "family": "dipole layers between amorphous silica and largely crystalline hafnia", "design": {"dopant": "Zr", "codopant": "Ca", "share": 50}, "added_cations_1e14_per_cm2": {"Ca": 3.63, "Zr": 3.63}, "method": "Learned potentials made this structure. NEP89 quenched the two films, and PET-MAD relaxed them, and then, with every mass set to 25 u, melted the middle of the stack at 5000 K, held it at 3200 K for 4.5 ps, cooled it to 1400 K in 9 ps and then to 100 K, and relaxed it. r²SCAN at 500 eV (PAW, Γ point, dipole correction) then relaxed it for up to 12 steps, towards 0.12 eV/Å. Atoms tagged 0 stayed where the potentials put them, and those tagged 2 moved as one body. The undoped stacks' and crystalline oxides' values were calculated beforehand in the DFT code, with the same PAW files. A threshold shift is the vacuum step of a blank, which is the same stack with a layer of HfO₂, less this stack's.", "check_against_measurements": "This method missed its check: for six elements, differences between mean shifts were 0.32 V off, where 0.25 was allowed and predicting no change gives 0.44. That supports a large change's direction, and not its size. The other quantities are unchecked. No measured shift was compared for Ca. No measured shift was compared for Zr.", "limits": "There is no silicon channel, gate metal or fixed charge, and the layer was put at the interface by hand. The potentials have no explicit long-range electrostatics. PET-MAD's energies favour large dipoles more than r²SCAN's do, so it probably exaggerates differences between layers. The slab's free faces can set its gap. The melt's height is fixed by an assumed volume for each oxide, which the added thickness mostly repeats.", "note": "This is one small glass. Its step scatters from glass to glass by 0.6 to 1.2 V, depending on the layer, so only the mean of many is a prediction. A state's shares are as the DFT code divides it among the atoms, and another division would give other shares.", "zero_of_the_shifts": "The blank only adds HfO₂ to HfO₂, which should shift nothing, yet its vacuum step lies 0.26 ± 0.05 V from that of the stack with no layer, for an unknown cause. So the zero of these shifts is unsure by about that much, and those from the blank were mostly more negative than the measured ones.", "threshold_shift_of_all_cells_V": {"mean": -0.482, "standard_error": 0.075, "cells": 127, "mean_from_the_stack_with_no_layer": -0.213}, "r2SCAN": {"vacuum_step_hafnia_less_silica_eV": 0.739, "slab_gap_eV": 3.096, "highest_filled_state_shares": {"O": 0.96, "Si": 0.0, "Hf": 0.04, "Ca": 0.0, "Zr": 0.0}, "lowest_empty_state_shares": {"O": 0.34, "Si": 0.01, "Hf": 0.22, "Ca": 0.0, "Zr": 0.43}, "threshold_shift_V": -3.124, "largest_force_left_eV_per_angstrom": 0.119, "dopants": {"Ca": {"effective_coordination_number": 4.53, "oxygen_bond_angstrom": 2.361, "share_of_its_oxygens_on_Si": 0.61, "share_of_its_oxygens_on_Hf": 0.5}, "Zr": {"effective_coordination_number": 4.99, "oxygen_bond_angstrom": 2.069, "share_of_its_oxygens_on_Si": 0.37, "share_of_its_oxygens_on_Hf": 0.63}}, "Si_O_Si_bridges": 41, "oxygens_on_one_Si": 14, "O_O_bonds": 0}, "structure_from_the_learned_potentials": {"cell_angstrom": [10.5, 10.5, 29.0], "elements": "O Si Si Si O O O Si O O O Si Si O Si O Si Si Si O Si O O Si O O O Si Si O O O O O Si O O Si O O Si O O O O Si O O Si O O O O Si O Si O O O Si Si O O Si O O O O O O O O Hf O O Hf O O O O Hf O O Hf Hf O Hf O O O Hf O Hf O O O O O Hf O Hf O O O Hf O O Hf O O Hf Hf O O Hf O O O O Hf Hf O O O O Hf O Hf O O Hf O O O Hf O O O Hf O Hf O O Hf O Ca O O O Zr O Ca Ca O O O Ca O Zr Zr O O Zr O", "tags": "11100011111001000110111001011001110001011000001100101011000001110010000121212211121221122211111221212111221211112122221122111122221211222222112111111111111111111111", "positions_angstrom": [[3.561, 4.326, 12.575], [3.3, 4.854, 11.077], [6.567, 7.202, 9.212], [1.159, 3.825, 6.008], [6.919, 7.622, 6.024], [6.469, 1.469, 6.245], [10.202, 4.118, 9.922], [0.203, 4.79, 11.312], [6.32, 10.088, 12.637], [1.954, 6.259, 14.207], [3.286, 8.53, 10.891], [8.874, 3.632, 6.333], [10.361, 4.846, 8.509], [5.522, 2.728, 15.885], [3.841, 4.795, 5.812], [1.033, 4.197, 7.595], [7.846, 0.888, 6.922], [8.307, 0.779, 10.035], [3.359, 10.013, 10.242], [4.77, 3.497, 5.413], [7.959, 6.225, 11.722], [9.965, 0.826, 10.195], [1.981, 9.565, 14.204], [8.081, 8.376, 6.908], [1.217, 0.791, 8.245], [9.586, 5.915, 11.694], [1.856, 8.238, 7.426], [7.098, 2.572, 16.32], [0.578, 10.455, 9.433], [8.982, 2.022, 6.627], [10.392, 9.069, 8.877], [3.966, 3.802, 9.952], [5.747, 8.087, 10.301], [7.082, 5.116, 12.475], [2.26, 1.358, 7.142], [3.602, 4.779, 7.411], [3.718, 9.927, 8.635], [7.707, 9.383, 12.188], [2.317, 4.683, 5.219], [7.989, 9.824, 10.674], [5.193, 0.768, 12.472], [7.567, 8.204, 8.467], [1.594, 2.268, 5.993], [10.159, 4.002, 5.382], [4.715, 6.122, 5.49], [6.066, 3.047, 6.296], [4.257, 6.094, 10.73], [7.851, 2.038, 10.842], [0.318, 7.854, 7.901], [0.245, 6.421, 8.675], [1.794, 10.429, 10.515], [8.157, 9.908, 6.366], [4.189, 0.341, 13.686], [4.162, 3.597, 8.353], [0.441, 3.7, 12.462], [4.538, 7.59, 11.249], [7.372, 3.883, 5.772], [3.384, 2.216, 7.954], [7.768, 0.681, 8.508], [3.17, 9.232, 7.259], [5.41, 7.195, 6.5], [1.744, 5.312, 10.946], [7.388, 6.101, 10.117], [2.753, 0.534, 14.354], [5.585, 6.609, 8.015], [2.811, 0.039, 6.366], [4.385, 0.475, 11.034], [9.612, 7.793, 6.78], [8.996, 4.578, 7.656], [4.389, 8.449, 6.568], [5.712, 3.369, 7.868], [4.688, 7.603, 12.842], [4.091, 10.466, 23.352], [5.48, 9.695, 17.721], [5.564, 10.467, 21.967], [6.562, 0.093, 19.11], [2.799, 8.724, 23.724], [8.084, 6.965, 21.773], [1.978, 1.87, 13.808], [6.321, 8.761, 20.106], [0.648, 3.349, 19.186], [8.087, 3.466, 21.774], [1.241, 5.15, 20.124], [4.091, 3.467, 23.355], [6.675, 5.219, 22.258], [7.316, 8.797, 15.868], [3.118, 5.651, 17.055], [5.558, 6.968, 21.965], [10.492, 1.716, 23.775], [10.492, 8.718, 23.777], [1.102, 2.211, 16.135], [1.317, 1.563, 20.143], [7.836, 3.371, 19.639], [2.173, 2.568, 17.917], [4.234, 4.414, 18.048], [2.838, 10.468, 21.766], [5.239, 8.715, 23.78], [1.198, 8.878, 20.12], [9.343, 3.466, 23.355], [7.771, 7.755, 12.269], [1.425, 5.221, 22.253], [0.953, 0.001, 18.027], [9.275, 4.486, 18.762], [4.318, 7.046, 18.256], [1.428, 1.719, 22.252], [0.307, 6.97, 21.962], [2.967, 3.891, 15.654], [6.678, 1.717, 22.26], [10.439, 0.841, 15.178], [6.796, 1.72, 20.248], [8.739, 10.215, 15.175], [0.956, 6.996, 19.292], [5.563, 3.468, 21.968], [8.857, 10.029, 13.176], [1.428, 8.719, 22.25], [0.312, 10.468, 21.961], [10.49, 5.218, 23.777], [5.237, 5.218, 23.781], [9.637, 7.382, 18.977], [4.13, 2.566, 17.417], [9.341, 6.967, 23.354], [8.089, 10.461, 21.774], [10.024, 8.976, 16.191], [10.219, 2.674, 17.403], [4.684, 1.301, 18.772], [10.218, 0.179, 19.688], [2.836, 3.469, 21.77], [9.346, 10.465, 23.354], [8.05, 5.219, 23.728], [8.052, 1.719, 23.729], [5.454, 8.12, 16.652], [2.796, 5.223, 23.724], [8.508, 10.048, 18.621], [6.651, 5.12, 20.069], [6.677, 8.717, 22.258], [2.832, 6.976, 21.768], [0.311, 3.469, 21.962], [2.8, 1.72, 23.723], [4.088, 6.969, 23.353], [5.24, 1.717, 23.78], [8.657, 7.944, 17.371], [9.175, 6.459, 16.263], [8.05, 8.716, 23.731], [5.82, 6.872, 19.556], [4.414, 6.437, 15.523], [2.951, 0.114, 19.514], [1.188, 5.185, 17.594], [7.648, 1.25, 15.583], [6.854, 7.109, 17.882], [9.616, 4.633, 16.682], [9.474, 2.062, 19.802], [6.43, 3.588, 10.864], [5.604, 4.146, 14.05], [7.864, 3.914, 15.842], [1.817, 7.687, 17.537], [3.624, 8.78, 15.922], [10.459, 1.418, 12.716], [2.744, 0.801, 15.995], [1.936, 4.27, 13.954], [1.498, 9.379, 16.496], [7.141, 2.411, 17.927], [0.331, 3.837, 15.153], [3.285, 7.716, 14.25], [5.618, 2.298, 12.579]]}, "structure_after_r2SCAN": {"cell_angstrom": [10.5, 10.5, 29.0], "elements": "O Si Si Si O O O Si O O O Si Si O Si O Si Si Si O Si O O Si O O O Si Si O O O O O Si O O Si O O Si O O O O Si O O Si O O O O Si O Si O O O Si Si O O Si O O O O O O O O Hf O O Hf O O O O Hf O O Hf Hf O Hf O O O Hf O Hf O O O O O Hf O Hf O O O Hf O O Hf O O Hf Hf O O Hf O O O O Hf Hf O O O O Hf O Hf O O Hf O O O Hf O O O Hf O Hf O O Hf O Ca O O O Zr O Ca Ca O O O Ca O Zr Zr O O Zr O", "tags": "11100011111001000110111001011001110001011000001100101011000001110010000121212211121221122211111221212111221211112122221122111122221211222222112111111111111111111111", "positions_angstrom": [[3.472, 4.147, 12.566], [3.236, 4.753, 11.101], [6.584, 7.165, 9.211], [1.159, 3.825, 6.008], [6.919, 7.622, 6.024], [6.469, 1.469, 6.245], [10.182, 4.058, 9.88], [0.151, 4.657, 11.31], [6.221, 9.892, 12.594], [1.777, 5.858, 14.275], [3.283, 8.464, 10.838], [8.874, 3.632, 6.333], [10.361, 4.846, 8.509], [5.284, 2.318, 15.818], [3.841, 4.795, 5.812], [1.033, 4.197, 7.595], [7.846, 0.888, 6.922], [8.284, 0.699, 10.053], [3.349, 9.962, 10.24], [4.77, 3.497, 5.413], [7.905, 6.082, 11.69], [9.933, 0.78, 10.197], [1.89, 9.145, 14.117], [8.081, 8.376, 6.908], [1.217, 0.791, 8.245], [9.529, 5.761, 11.712], [1.856, 8.238, 7.426], [6.855, 2.133, 16.248], [0.576, 10.452, 9.438], [8.982, 2.022, 6.627], [10.392, 9.069, 8.877], [3.933, 3.739, 9.952], [5.731, 7.98, 10.326], [7.004, 4.982, 12.426], [2.26, 1.358, 7.142], [3.602, 4.779, 7.411], [3.718, 9.927, 8.635], [7.62, 9.231, 12.133], [2.317, 4.683, 5.219], [7.945, 9.728, 10.641], [5.105, 0.587, 12.525], [7.567, 8.204, 8.467], [1.594, 2.268, 5.993], [10.159, 4.002, 5.382], [4.715, 6.122, 5.49], [6.066, 3.047, 6.296], [4.171, 6.006, 10.743], [7.813, 1.902, 10.942], [0.318, 7.854, 7.901], [0.245, 6.421, 8.675], [1.792, 10.376, 10.498], [8.157, 9.908, 6.366], [4.039, 0.065, 13.632], [4.162, 3.597, 8.353], [0.362, 3.504, 12.393], [4.495, 7.495, 11.253], [7.372, 3.883, 5.772], [3.384, 2.216, 7.954], [7.768, 0.681, 8.508], [3.17, 9.232, 7.259], [5.41, 7.195, 6.5], [1.68, 5.215, 10.968], [7.408, 6.041, 10.067], [2.585, 0.139, 14.289], [5.585, 6.609, 8.015], [2.811, 0.039, 6.366], [4.374, 0.426, 11.025], [9.612, 7.793, 6.78], [8.996, 4.578, 7.656], [4.389, 8.449, 6.568], [5.712, 3.369, 7.868], [4.587, 7.463, 12.847], [3.735, 9.967, 23.284], [5.412, 9.31, 17.542], [5.208, 9.968, 21.899], [6.344, -0.425, 19.093], [2.443, 8.225, 23.656], [7.728, 6.467, 21.705], [1.785, 1.486, 13.785], [6.007, 8.268, 20.029], [0.395, 2.841, 19.146], [7.731, 2.968, 21.706], [0.932, 4.643, 20.054], [3.736, 2.968, 23.287], [6.32, 4.721, 22.19], [7.169, 8.321, 15.75], [2.903, 5.25, 16.991], [5.203, 6.469, 21.897], [10.136, 1.218, 23.707], [10.136, 8.219, 23.709], [0.963, 1.776, 16.107], [1.036, 1.062, 20.076], [7.584, 2.886, 19.589], [1.994, 2.117, 17.896], [3.992, 4.019, 18.024], [2.482, 9.969, 21.698], [4.883, 8.217, 23.712], [0.848, 8.406, 20.046], [8.987, 2.968, 23.287], [7.711, 7.61, 12.226], [1.069, 4.722, 22.185], [0.755, -0.471, 17.959], [9.027, 3.988, 18.662], [4.126, 6.639, 18.149], [1.073, 1.22, 22.184], [-0.048, 6.471, 21.894], [2.774, 3.479, 15.654], [6.323, 1.218, 22.192], [10.275, 0.402, 15.182], [6.523, 1.242, 20.166], [8.575, 9.787, 15.152], [0.699, 6.495, 19.242], [5.207, 2.969, 21.9], [8.745, 9.843, 13.149], [1.072, 8.22, 22.182], [-0.044, 9.97, 21.893], [10.134, 4.72, 23.709], [4.881, 4.719, 23.713], [9.393, 6.83, 18.862], [3.964, 2.142, 17.427], [8.985, 6.469, 23.286], [7.734, 9.962, 21.706], [9.853, 8.498, 16.114], [10.034, 2.208, 17.332], [4.438, 0.788, 18.724], [9.98, -0.335, 19.619], [2.48, 2.97, 21.702], [8.99, 9.966, 23.286], [7.694, 4.721, 23.66], [7.696, 1.22, 23.661], [5.309, 7.684, 16.577], [2.44, 4.724, 23.656], [8.288, 9.544, 18.557], [6.374, 4.614, 19.991], [6.321, 8.219, 22.19], [2.476, 6.478, 21.7], [-0.045, 2.971, 21.894], [2.444, 1.221, 23.655], [3.732, 6.47, 23.285], [4.884, 1.218, 23.712], [8.472, 7.436, 17.247], [8.939, 5.956, 16.115], [7.694, 8.218, 23.663], [5.591, 6.365, 19.466], [4.323, 5.973, 15.402], [2.699, -0.342, 19.491], [0.967, 4.743, 17.509], [7.454, 0.793, 15.588], [6.657, 6.654, 17.807], [9.427, 4.159, 16.624], [9.205, 1.564, 19.712], [6.276, 3.354, 11.033], [5.602, 4.029, 14.247], [7.634, 3.457, 15.711], [1.608, 7.228, 17.522], [3.421, 8.278, 15.908], [10.109, 1.356, 12.904], [2.577, 0.352, 15.936], [1.823, 3.886, 13.948], [1.311, 8.918, 16.454], [6.83, 2.051, 17.856], [0.149, 3.356, 15.056], [3.129, 7.306, 14.207], [5.563, 2.095, 12.732]]}, "run_times": ["melt and quench of 2 cells with the learned potential PET-MAD, 64 runs (164 atoms): 1,963 to 5,732 s each on 4 vCPUs (AMD EPYC, Intel Xeon).", "r²SCAN relaxation, 127 runs (164 atoms): 104 to 916 s each on 16 vCPUs (AMD EPYC, Intel Xeon).", "HSE06 single point, 4 runs (164 atoms): 477 to 692 s each on 16 vCPUs (AMD EPYC, Intel Xeon)."]}